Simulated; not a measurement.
{"formula": "BaMoOF4", "space_group": "Pbcm", "property": "surface energy and band edges", "of": {"face": "(0 0 1)", "terminations": ["O, with F at 0.10 Å beneath it as cut", "F, with BaMoF2 at 1.33 Å beneath it as cut"]}, "method": {"name": "r²SCAN+U (U = 2.7 eV on Mo) on a slab, with HSE06 for the band edges that are marked so", "program": "dft", "known_error": "Magnets with a gap are untested, and on ten faces of other crystals ionisation energies were on average 0.8 eV too low in r²SCAN and 0.4 eV off in HSE06, and up to 1.7 and 1.1 too low. No slab in those tests had a U."}, "notes": ["The slab was started in the crystal's magnetic order, and no other was tried at the face.", "The moments are sizes, for each element's outermost atoms, however deep those lie. Each is within a sphere whose radius is about 0.4 of its atom's shortest bond, so a change in that bond at the face changes the value by that alone.", "The cut breaks 11.0 Ba–F (2.70 to 2.94 Å), 2.7 Ba–O (3.05 Å) and 2.7 Mo–O (1.91 Å) bonds per nm², besides 5.5 Ba–F (3.35 Å) contacts, for the two new faces together.", "The slab's two sides differ, so its energy and stress are their means, and any pair of numbers is in the order of the terminations.", "The slab is bare and stoichiometric. A learned potential (PET-OMat) chose its cut and starting positions, from which r²SCAN+U relaxed it, with its middle held. A reconstruction may have been missed.", "The remaining notes are on the crystal's structure and ground state.", "The gap in r²SCAN+U may be too narrow, but a U on Mo or W can also open a gap in a crystal that is really a metal.", "r²SCAN+U can choose the wrong magnetic order, or give one to a crystal that really has none."], "caution": "Some of these results are doubtful; see the notes after them.", "values": {"mean_surface_energy_J_per_m2": 0.55, "ionisation_energy_eV": [6.12, 5.62], "electron_affinity_eV": [4.89, 4.39], "ionisation_energy_hse06_eV": [6.13, 5.58], "electron_affinity_hse06_eV": [4.58, 4.03], "mean_tensile_surface_stress_averaged_over_directions_N_per_m": 0.2, "outer_atoms_move_out_from_slab_middle_A": [{"O": -0.13}, {"F": -0.2}], "moment_within_spheres_of_topmost_atoms_μB": [{"Mo": 0.44}, {"Mo": 1.62}], "their_moment_within_spheres_in_the_crystal_μB": [{"Mo": 1.1}, {"Mo": 1.1}]}, "structure": {"cell": {"a": 5.198, "b": 14.048, "c": 5.72}, "sites": [["Ba", "4d", 0.2401, 0.0917, 0.25], ["Mo", "4d", 0.1889, 0.8246, 0.25], ["O", "4c", 0.9493, 0.25, 0], ["F", "4d", 0.1135, 0.4181, 0.25], ["F", "4d", 0.4817, 0.2509, 0.25], ["F", "8e", 0.3329, 0.5796, 0.5173]], "relaxed_in": "r²SCAN+U (U = 2.7 eV on Mo)", "starting_structure": "a guess, made by putting other elements into another crystal's structure, and relaxing or resizing it with learned potentials", "slab": {"atoms": 84, "thickness_A": 17.2, "surface_cell": {"a": 5.2, "b": 14.05, "gamma": 90.0}}}, "ground_state": {"method": "r²SCAN+U", "program": "dft", "energy_above_hull_meV_per_atom": 0, "magnetic_order": "ferromagnetic", "kind_of_order_is_decided_in_this_method": false}, "notes_on_the_results": {"notes": ["Those differ slightly, which adds to the error of any difference between the runs, and can by itself fail a check.", "In HSE06 the crystal and the slab may have their open shells in different states, so its band edges are less sure.", "In the slab's middle, the orbitals that have a U started from the crystal's own filling. Near its faces they went on from a thinner slab's, which had started from that too. The free atoms were slightly shaken. Some or all of the outer Mo ions ended in another filling than the crystal's. The outer ions' other fillings weren't searched, and one may lie lower.", "Another cut of this face gives 0.54 J/m².", "The remaining notes are on the crystal's structure and ground state.", "The magnetic order is undecided, since the lowest states are too close to rank with confidence."]}, "run_times": {"this_property": ["The learned potential PET-OMat, first guess at the structure, which DFT may not use (28 atoms): 8 s on 4 vCPUs (AMD EPYC).", "The learned potential PET-OMat, screening and relaxations of candidate slabs, 4 runs: from 91 s (at most 96 atoms, 1 face) to 8.6 min (at most 200 atoms, 5 faces) on 16 vCPUs (AMD EPYC), summing to 21 min.", "r²SCAN+U relaxation in a fixed cell, 12 runs (spin-polarised): from 40 s (28 atoms, 40 k-points, 6 steps) to 8.8 min (140 atoms, 8 k-points, cell with vacuum, 7 steps) on 16 vCPUs, summing to 43 min.", "r²SCAN+U single point (28 atoms, 32 k-points, spin-polarised): 72 s on 4 vCPUs (Intel Xeon).", "r²SCAN+U single point, 16 runs (spin-polarised): from 14 s (28 atoms, 70 k-points) to 5.4 min (84 atoms, 8 k-points, cell with vacuum) on 16 vCPUs, summing to 29 min.", "r²SCAN+U single point with band energies, 4 runs (spin-polarised, cell with vacuum): from 5.6 min (56 atoms, 16 k-points, bands at 38 k-points) to 38 min (140 atoms, 10 k-points, bands at 22 k-points) on 16 vCPUs (Intel Xeon), summing to 62 min.", "r²SCAN+U single point with band energies (28 atoms, 18 k-points, bands at 1 k-point, spin-polarised): 37 s on 4 vCPUs (Intel Xeon).", "HSE06 single point, 2 runs (28 atoms, 18 k-points, spin-polarised): 36 to 54 s each on 16 vCPUs.", "PBEsol+U single point, 2 runs (28 atoms, 9 k-points, spin-polarised): 13 to 15 s each on 4 vCPUs (AMD EPYC).", "PBEsol+U search for the lowest filling of the orbitals (28 atoms, 9 k-points, spin-polarised, light settings): 3.5 min on 4 vCPUs (AMD EPYC).", "HSE06 single point, 3 runs (spin-polarised, cell with vacuum): from 10 min (28 atoms, 9 k-points) to 41 min (56 atoms, 3 k-points) on 16 vCPUs, summing to 84 min.", "HSE06 single point, unfinished (84 atoms, 6 k-points, spin-polarised, cell with vacuum): 5.0 h on 32 vCPUs (Intel Xeon).", "Together these used 224 vCPU-hours.", "These runs were for 4 cuts of its faces together."]}}